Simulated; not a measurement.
{"about": "The threshold displacement energy is the least kinetic energy that one atom of a crystal has to be given for a defect to be left behind. It decides which ions and electrons damage the crystal in plasma etching, ion implantation and electron microscopy, and it depends strongly on the direction of the kick.", "case": "Sb, bonded to 4 Ga, in GaSb (zinc blende structure), kicked in one direction (random direction 5, along [0.75 0.4 1], 54° from pointing at a bonded neighbour)", "series": ["Displacing Sb, bonded to 4 Ga, in GaSb (zinc blende structure), as the kick's direction (indexed in cubic axes) changes", "Displacing an atom X, bonded to 4 A, in crystals AX of the zinc blende structure, with the kick's direction fixed (random direction 5, along [0.75 0.4 1], 54° from pointing at a bonded neighbour), as the crystal changes"], "method": "Born–Oppenheimer molecular dynamics in r²SCAN, in VASP (plane waves to 300 eV, the PAW files Ga, Sb, one mean-value k-point, no spin, and Gaussian smearing of 0.1 eV), in a cell of 144 atoms at the lattice constants of r²SCAN. One atom of the relaxed crystal is given the kick, and our own velocity Verlet integrator moves the atoms on VASP's forces. Friction on the half of the atoms that lie farthest from the kick stands in for the rest of the crystal. A trajectory ends once every atom is back on a site of its own element, though not necessarily its first one, or once the damage has stopped changing. What is left is then relaxed, and counts as damage if an atom is still out of place and the cell lies over 0.5 eV above the perfect one. The kick is raised in strides of 20%, or more while no atom gets far, and the first stride that leaves damage is halved. Where an atom first went over 1.8 bonds and came back, at under two thirds of the threshold, the kicks 9.5% on either side are tried too.", "limits": "The nuclei are classical and start at rest, with no thermal or zero-point motion, which would blur the threshold. The electrons stay in their lowest state without spin, so excited states and doping play no part. The cell as a whole is neutral, though a vacancy and an interstitial in it can take opposite charges. Damage counts as lasting if it's still there at the end, however small the barrier to its healing, so much of it may not survive at room temperature. A stronger kick doesn't always leave more damage, and a narrow window of damage can be missed between the kicks that were tried, or below them.", "tests_of_the_method": "The cell's size, the friction and the rules for ending a trajectory were tested without DFT, on 180 thresholds in eight classical models of Si, diamond, SiC, GaN, CdTe, quartz and MgO, against longer runs in cells of about 4,000 atoms with no friction, and with the damage relaxed in both. Of the thresholds for any damage, 60% were the same and 86% within 20%, but 8% differed by over a factor of 1.5, and those for a vacancy and an interstitial did about as well. In the same models a search in steps of 9.5% found a lower window of damage in a tenth of the cases, a median 30% lower. The PAW files' errors at short range are from two free atoms' energy in r²SCAN, in VASP at 400 eV, less that with all electrons, in PySCF. Of 24 relaxed vacancy–interstitial pairs that were drawn at random (in Al2O3, AlN, GaAs, Ge, MgO, Si3N4, SiC, SiGe, SiO2), and run for 0.5 ps at about 250 K, 24 lasted. ", "lab_check": "In tetrahedral semiconductors this method passed its check against measurements. It sets r²SCAN's least threshold for a vacancy and an interstitial, over 10 to 16 directions, against one study's least threshold for each atom, as measured by irradiation with electrons: Si in Si, 10.4 against 12.9 eV (−19%, Loferski and Rappaport, Phys. Rev. 111, 432 (1958)); Ge in Ge, 9.52 against 14.5 eV (−34%, Loferski and Rappaport, Phys. Rev. 111, 432 (1958)); C in diamond, 31.1 against 35 eV (−11%, Phys. Rev. B 14, 3690 (1976)); C in SiC (3C), 18 against 21 eV (−14%, Limoge, C. R. Physique 9, 370 (2008)); As in GaAs, 10.4 against 10 eV (+4%, Barry et al., IEEE Trans. Nucl. Sci. 37, 1726 (1990)); P in InP, 10.4 against 8 eV (+30%, Massarani and Bourgoin, Phys. Rev. B 34, 2470 (1986)); Ga in GaN, 23.7 against 19 eV (+25%, IEEE Trans. Nucl. Sci. (2002)). The median error is 19%, against a pass mark of 25%. Of the 13 pairs whose measured values differ by a factor of 1.5 or more, 11 are in the right order, against a mark of 80%, and the error in their log ratios is 32% of those ratios' size, against a mark of 50%. Our rule for an empty site was changed after InP's first results had been seen. That is 7 of the 14 atoms that were planned, and the rest were left out for their cost and their little use in chips. Indium in InP wasn't among them, as its two measurements disagree (3 to 4 eV, and 6.7), but our 10.4 eV is at least 55% over both, and with 6.7 the pairs' order would just miss its mark. Our damage may be among any element and has to last only a picosecond or less, whereas a measurement is put down to one element, and sees only defects that last far longer.", "crystal_in_r²SCAN": {"name": "GaSb (zinc blende structure)", "axes_in_which_directions_are_indexed_Å": {"a": [6.133, 0.0, 0.0], "b": [0.0, 6.133, 0.0], "c": [0.0, 0.0, 6.133]}, "volume_per_atom_Å³": 28.84, "masses_Da": {"Ga": 69.72, "Sb": 121.76}, "shortest_distance_between_the_supercell's_images_Å": 17.9, "the_struck_atom's_bonds_Å": {"Ga": [2.66, 2.66, 2.66, 2.66]}, "the_struck_atom's_Bader_charge": -0.31, "mean_Bader_charges": {"Ga": 0.31, "Sb": -0.31}}, "direction": {"name": "random direction 5, along [0.75 0.4 1], 54° from pointing at a bonded neighbour", "unit_vector": [0.57, 0.306, 0.762], "atoms_near_its_line": [{"element": "Ga", "ahead_Å": 0.18, "aside_Å": 2.65}, {"element": "Ga", "ahead_Å": 0.76, "aside_Å": 2.54}, {"element": "Ga", "ahead_Å": 1.57, "aside_Å": 2.14}, {"element": "Sb", "ahead_Å": 4.09, "aside_Å": 1.45}, {"element": "Ga", "ahead_Å": 4.85, "aside_Å": 1.53}]}, "threshold_displacement_energy_in_r²SCAN": {"for_any_lasting_damage": {"eV": 12.5, "between_eV": [11.9, 13.1]}, "for_a_vacancy_and_an_interstitial": {"eV": 13.7, "between_eV": [13.1, 14.3]}, "about": "Each is the middle of the two kicks that it lies between. The second needs an empty site: one that is left over when as many sites as possible are each given an atom of their own, within 0.8 of their shortest bond, or 0.65 for an atom of another element that has a nearer site. The second is usually sought up to three times the first, or 153 eV. The first also counts switched bonds and swapped atoms, if they cost over 0.5 eV. Either counts damage among any of the crystal's elements, and not only the struck one."}, "kicks_tried_in_r²SCAN": [{"kick_eV": 6.91, "outcome": "no damage: the crystal healed", "farthest_move_of_the_struck_atom_Å": 2.35, "most_kinetic_energy_of_another_atom_eV": 1.9, "fs": 346, "steps": 59, "drift_in_energy_as_percent_of_the_kick": 0.0}, {"kick_eV": 8.29, "outcome": "no damage: the crystal healed", "farthest_move_of_the_struck_atom_Å": 2.61, "most_kinetic_energy_of_another_atom_eV": 1.7, "fs": 379, "steps": 65, "drift_in_energy_as_percent_of_the_kick": 0.2}, {"kick_eV": 9.95, "outcome": "no damage: the crystal healed", "farthest_move_of_the_struck_atom_Å": 2.94, "most_kinetic_energy_of_another_atom_eV": 2.2, "fs": 729, "steps": 118, "drift_in_energy_as_percent_of_the_kick": 0.1}, {"kick_eV": 11.9, "outcome": "no damage: the crystal healed", "farthest_move_of_the_struck_atom_Å": 3.61, "most_kinetic_energy_of_another_atom_eV": 2.3, "fs": 809, "steps": 135, "drift_in_energy_as_percent_of_the_kick": -0.1}, {"kick_eV": 13.1, "outcome": "damage with no empty site (atoms on another element's site: 1 Ga and 1 Sb)", "farthest_move_of_the_struck_atom_Å": 4.89, "most_kinetic_energy_of_another_atom_eV": 1.0, "stored_energy_eV": 1.4, "fs": 1594, "steps": 230, "drift_in_energy_as_percent_of_the_kick": -0.2}, {"kick_eV": 14.3, "outcome": "damage (empty sites: 1 Ga; atoms between sites or sharing one: 1 Sb; atoms on another element's site: 1 Ga)", "farthest_move_of_the_struck_atom_Å": 5.6, "most_kinetic_energy_of_another_atom_eV": 1.2, "stored_energy_eV": 5.33, "fs": 1611, "steps": 234, "drift_in_energy_as_percent_of_the_kick": 0.0}], "course_of_the_weakest_damaging_kick_in_r²SCAN": {"kick_eV": 13.1, "columns": ["fs", "the struck atom's distance from its site, Å", "its kinetic energy, eV", "the cell's potential energy, eV"], "rows": [[7.68, 0.35, 12.63, 0.47], [10.19, 0.46, 12.32, 0.77], [15.32, 0.68, 11.58, 1.48], [23.34, 1.02, 10.44, 2.46], [34.66, 1.46, 9.26, 3.26], [53.19, 2.12, 6.86, 5.47], [76.83, 2.76, 3.19, 8.35], [114.31, 3.35, 1.13, 8.72], [172.57, 3.93, 0.42, 10.1], [255.07, 4.3, 0.03, 11.2], [386.69, 4.08, 0.09, 10.26], [574.19, 4.83, 0.16, 9.01], [859.19, 4.73, 0.68, 6.09], [1294.19, 4.27, 0.07, 5.4]], "highest_potential_energy": {"eV": 11.63, "as_percent_of_the_kick": 89, "fs": 232.6, "the_struck_atom's_distance_from_its_site_Å": 4.25}, "most_kinetic_energy_of_another_atom": {"element": "Ga", "eV": 1.04, "fs": 336.5}, "closest_approaches_Å": {"Ga–Ga": 2.15, "Ga–Sb": 2.28, "Sb–Sb": 2.49}, "error_of_the_PAW_files_for_two_free_atoms_that_close_as_percent_of_the_kick": {"Ga–Ga": 0.0}}, "what_it_leaves_in_r²SCAN": {"kick_eV": 13.1, "the_struck_atom_ends": "on another site of its own element, 4.4 Å from its start", "empty_sites": [], "atoms_out_of_place": 2, "those_atoms": [{"atom": "another Ga (number 42)", "moved_Å": 2.92, "nearest_site": "Sb", "from_that_site_Å": 0.27, "neighbours_Å": [["Ga", 2.43], ["Ga", 2.43], ["Ga", 2.43], ["Sb", 2.71]]}, {"atom": "another Sb (number 51)", "moved_Å": 2.74, "nearest_site": "Ga", "from_that_site_Å": 0.21, "neighbours_Å": [["Ga", 2.71], ["Sb", 2.86], ["Sb", 2.86], ["Sb", 2.86]]}], "atoms_that_took_a_like_atom's_site": 1, "stored_energy_eV": 1.4, "stored_as_percent_of_the_kick": 11}, "what_the_weakest_kick_that_empties_a_site_leaves_in_r²SCAN": {"kick_eV": 14.3, "the_struck_atom_ends": "between sites, 5.1 Å from its start", "empty_sites": [{"element": "Ga", "from_the_struck_atom's_site_Å": 2.66}], "atoms_out_of_place": 2, "those_atoms": [{"atom": "the struck Sb (number 1)", "moved_Å": 5.15, "nearest_site": "Ga", "from_that_site_Å": 2.44, "from_the_nearest_empty_site_or_its_periodic_image_Å": 4.77, "neighbours_Å": [["Ga", 2.75], ["Ga", 2.77], ["Sb", 3.0], ["Ga", 3.02], ["Ga", 3.07], ["Sb", 3.1], ["Sb", 3.13], ["Sb", 3.2]]}, {"atom": "another Ga (number 42)", "moved_Å": 2.98, "nearest_site": "Sb", "from_that_site_Å": 0.33, "from_the_nearest_empty_site_or_its_periodic_image_Å": 2.98, "neighbours_Å": [["Ga", 2.42], ["Ga", 2.42], ["Ga", 2.43]]}], "atoms_that_took_a_like_atom's_site": 0, "stored_energy_eV": 5.33, "stored_as_percent_of_the_kick": 37}, "energies_by_method": {"about": "Single points in VASP, without spin, on the r²SCAN structures from the kick of 13.1 eV, each less the perfect cell's energy in the same method. They show how far the methods agree on the energies behind the threshold, and aren't thresholds themselves.", "potential_energy_of_its_highest_frame": {"r²SCAN": {"eV": 11.63}, "PBEsol": {"eV": 9.72, "percent_over_r²SCAN": -16.4}, "RPBE": {"eV": 9.79, "percent_over_r²SCAN": -15.8}, "HSE06": {"eV": 12.38, "percent_over_r²SCAN": 6.5}, "with_other_settings": {"r²SCAN on four k-points": {"eV": 11.58, "percent_over_r²SCAN": -0.5}}, "the_methods_agree_on_its_sign": true}, "energy_stored_in_the_relaxed_damage": {"r²SCAN": {"eV": 1.4}, "PBEsol": {"eV": 1.22, "percent_over_r²SCAN": -13.1}, "RPBE": {"eV": 1.26, "percent_over_r²SCAN": -10.4}, "HSE06": {"eV": 1.55, "percent_over_r²SCAN": 10.8}, "with_other_settings": {"r²SCAN on four k-points": {"eV": 1.41, "percent_over_r²SCAN": 0.8}}, "the_methods_agree_on_its_sign": true}, "spin": "In r²SCAN, a start from parallel moments on the atoms around the damage finds no lower state with spin."}, "projectiles_from_r²SCAN's_threshold_for_any_damage": {"about": "The least energy with which each could hand a free atom of this element 12.5 eV, in one head-on collision. These aren't a real ion's thresholds: it loses energy on its way in and pushes on several atoms at once, but in a compound can hand on more by way of another element's atom.", "ions_eV": {"H": 384.0, "He": 101.0, "B": 41.7, "F": 26.8, "Ar": 16.8, "As": 13.3, "Xe": 12.5}, "electron_keV": 474.0}, "structures": {"about": "Lengths are in Å, positions are Cartesian, and atoms are counted from 0.", "primitive_cell": {"symbols": ["Ga", "Sb"], "cell": [[0.0, 3.0667, 3.0667], [3.0667, 0.0, 3.0667], [3.0667, 3.0667, 0.0]], "positions": [[3.0667, 0.0, 3.0667], [1.5333, 1.5333, 1.5333]]}, "struck_atom_of_the_primitive_cell": 1, "supercell_in_primitive_vectors": [[-5, 2, 2], [-2, 5, -1], [2, 1, -5]], "struck_atom_of_the_supercell": {"number": 1, "starts_at": [16.867, -10.733, -1.533]}, "supercell_after_the_kick_of_13.1_eV": {"symbols": ["Ga", "Sb", "Ga", "Sb", "Ga", "Sb", "Ga", "Sb", "Ga", "Sb", "Ga", "Sb", "Ga", "Sb", "Ga", "Sb", "Ga", "Sb", "Ga", "Sb", "Ga", "Sb", "Ga", "Sb", "Ga", "Sb", "Ga", "Sb", "Ga", "Sb", "Ga", "Sb", "Ga", "Sb", "Ga", "Sb", "Ga", "Sb", "Ga", "Sb", "Ga", "Sb", "Ga", "Sb", "Ga", "Sb", "Ga", "Sb", "Ga", "Sb", "Ga", "Sb", "Ga", "Sb", "Ga", "Sb", "Ga", "Sb", "Ga", "Sb", "Ga", "Sb", "Ga", "Sb", "Ga", "Sb", "Ga", "Sb", "Ga", "Sb", "Ga", "Sb", "Ga", "Sb", "Ga", "Sb", "Ga", "Sb", "Ga", "Sb", "Ga", "Sb", "Ga", "Sb", "Ga", "Sb", "Ga", "Sb", "Ga", "Sb", "Ga", "Sb", "Ga", "Sb", "Ga", "Sb", "Ga", "Sb", "Ga", "Sb", "Ga", "Sb", "Ga", "Sb", "Ga", "Sb", "Ga", "Sb", "Ga", "Sb", "Ga", "Sb", "Ga", "Sb", "Ga", "Sb", "Ga", "Sb", "Ga", "Sb", "Ga", "Sb", "Ga", "Sb", "Ga", "Sb", "Ga", "Sb", "Ga", "Sb", "Ga", "Sb", "Ga", "Sb", "Ga", "Sb", "Ga", "Sb", "Ga", "Sb", "Ga", "Sb", "Ga", "Sb"], "cell": [[12.2667, -9.2, -9.2], [12.2667, -9.2, 9.2], [-12.2667, -9.2, 9.2]], "positions": [[18.32, -12.18, -0.1], [20.0, -7.59, -1.47], [18.38, -15.32, 3.06], [16.88, -13.78, 1.51], [18.4, -18.4, 6.13], [16.87, -16.87, 4.6], [21.46, -15.33, 6.13], [19.93, -13.8, 4.59], [18.41, -21.46, 9.2], [16.87, -19.93, 7.67], [12.28, -9.2, -3.07], [10.73, -7.67, -4.6], [12.3, -12.27, 0.0], [10.75, -10.74, -1.53], [15.42, -9.27, -0.1], [13.79, -7.69, -1.5], [12.28, -15.33, 3.06], [10.74, -13.8, 1.53], [15.33, -12.26, 3.04], [13.82, -10.7, 1.51], [12.28, -18.41, 6.14], [10.75, -16.87, 4.6], [15.33, -15.34, 6.13], [13.81, -13.8, 4.59], [18.4, -12.27, 6.12], [16.87, -10.73, 4.58], [12.27, -21.48, 9.21], [10.74, -19.94, 7.67], [15.34, -18.4, 9.2], [13.8, -16.87, 7.67], [18.4, -15.34, 9.2], [16.87, -13.8, 7.66], [12.26, -24.53, 12.26], [10.72, -23.0, 10.74], [9.21, -9.2, -0.01], [7.67, -7.67, -1.53], [6.17, -15.3, 3.03], [4.59, -13.79, 1.53], [9.22, -12.26, 3.06], [7.67, -10.73, 1.53], [12.27, -9.2, 3.05], [10.73, -7.66, 1.53], [4.44, -20.09, 7.82], [4.52, -16.79, 4.52], [9.23, -15.3, 6.1], [7.67, -13.78, 4.6], [12.28, -12.27, 6.12], [10.74, -10.73, 4.6], [15.34, -9.21, 6.12], [13.8, -7.67, 4.6], [9.2, -18.45, 9.25], [6.0, -18.52, 6.25], [12.27, -15.34, 9.2], [10.74, -13.79, 7.68], [15.33, -12.28, 9.2], [13.81, -10.74, 7.66], [9.2, -21.46, 12.27], [7.64, -19.98, 10.73], [12.27, -18.4, 12.27], [10.73, -16.86, 10.74], [3.07, -12.26, 3.07], [1.53, -10.73, 1.53], [6.14, -9.2, 3.06], [4.6, -7.66, 1.53], [9.2, -6.14, 3.07], [7.66, -4.61, 1.54], [3.01, -15.32, 6.18], [1.53, -13.79, 4.59], [6.13, -12.25, 6.14], [4.6, -10.72, 4.6], [9.2, -9.2, 6.13], [7.67, -7.67, 4.6], [6.08, -15.32, 9.25], [4.59, -13.79, 7.67], [9.19, -12.26, 9.2], [7.67, -10.73, 7.67], [12.26, -9.22, 9.19], [10.73, -7.67, 7.67], [6.14, -18.4, 12.24], [4.56, -16.89, 10.73], [9.2, -15.33, 12.28], [7.66, -13.8, 10.74], [12.26, -12.26, 12.27], [10.73, -10.74, 10.73], [9.2, -18.4, 15.33], [7.66, -16.88, 13.8], [3.07, -6.13, 3.07], [1.53, -4.61, 1.54], [6.08, -3.12, 3.06], [4.6, -1.54, 1.53], [-0.01, -12.27, 6.14], [-1.53, -10.73, 4.6], [3.07, -9.19, 6.14], [1.53, -7.67, 4.6], [6.14, -6.13, 6.13], [4.57, -4.6, 4.64], [0.0, -15.33, 9.2], [-1.54, -13.8, 7.68], [3.06, -12.26, 9.22], [1.54, -10.73, 7.67], [6.13, -9.19, 9.2], [4.6, -7.66, 7.67], [9.2, -6.13, 9.2], [7.64, -4.6, 7.7], [3.07, -15.33, 12.27], [1.53, -13.8, 10.74], [6.13, -12.26, 12.28], [4.61, -10.73, 10.74], [9.2, -9.19, 12.26], [7.66, -7.66, 10.73], [6.14, -15.34, 15.33], [4.61, -13.8, 13.81], [9.21, -12.26, 15.34], [7.68, -10.73, 13.8], [6.12, -18.41, 18.39], [4.6, -16.87, 16.86], [3.02, -0.05, 3.05], [1.52, 1.53, 1.53], [0.01, -6.13, 6.14], [-1.53, -4.6, 4.61], [3.15, -2.97, 6.22], [1.53, -1.57, 4.63], [-3.07, -12.27, 9.2], [-4.6, -10.74, 7.66], [0.0, -9.2, 9.2], [-1.53, -7.67, 7.66], [3.06, -6.11, 9.2], [1.55, -4.59, 7.64], [0.0, -12.27, 12.27], [-1.53, -10.74, 10.73], [3.07, -9.19, 12.27], [1.54, -7.66, 10.73], [0.0, -15.35, 15.34], [-1.53, -13.8, 13.8], [3.07, -12.27, 15.34], [1.54, -10.74, 13.8], [3.07, -15.34, 18.4], [1.54, -13.81, 16.87], [-3.05, -6.13, 9.19], [-4.59, -4.6, 7.67], [-3.04, -9.16, 12.24], [-4.6, -7.66, 10.71], [-3.06, -12.32, 15.39], [-4.54, -10.8, 13.73]]}}, "run_times": ["r²SCAN relaxation of the crystal's own cell in VASP (2 atoms): 38 s on 16 vCPUs (AMD EPYC).", "r²SCAN relaxation in VASP (144 atoms): 487 s on 32 vCPUs (AMD EPYC).", "a leg of a r²SCAN trajectory in VASP, 11 runs (144 atoms): 733 to 3,686 s each on 32 vCPUs (AMD EPYC, Intel Xeon).", "r²SCAN relaxation after a trajectory, in VASP, 2 runs (144 atoms): 428 to 465 s each on 32 vCPUs (AMD EPYC, Intel Xeon).", "single points in VASP (r²SCAN, PBEsol, RPBE), 3 runs (144 atoms): 171 to 215 s each on 32 vCPUs (AMD EPYC).", "single point in VASP (r²SCAN), 4 runs (144 atoms): 278 to 408 s each on 32 vCPUs (AMD EPYC, Intel Xeon).", "single points in VASP (r²SCAN, HSE06), 3 runs (144 atoms): 1,754 to 2,445 s each on 32 vCPUs (AMD EPYC, Intel Xeon).", "r²SCAN single point in VASP, with Bader's charges by critic2 (144 atoms): 167 s on 32 vCPUs (Intel Xeon)."]}